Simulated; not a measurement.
{"formula": "Sc3Rh2Au", "space_group": "P4/mmm", "property": "Bader charges", "method": {"name": "r²SCAN, with Bader's analysis of the density", "program": "our DFT code", "known_error": "In our tests on over 100 crystals, our DFT code's and VASP's mean charges of an element differed by 0.01 e in the median, and by about 0.3 e at most, in perchlorates, where our DFT code's match a calculation with all the electrons."}, "notes": ["A Bader charge is not an oxidation state: in a salt it's usually smaller, and in an alloy it also counts how the atoms share the space.", "Our own script averages the atoms' charges, and gives any maximum of the density on a bond between two like atoms of a non-metal or metalloid to those atoms.", "Electrons between the atoms, as in an electride, count as an atom's unless the density has a maximum there.", "The values leave out spin–orbit coupling."], "structure": {"cell": {"a": 3.208, "c": 10.21}, "sites": [["Sc", "1a", 0, 0, 0], ["Sc", "2g", 0, 0, 0.3187], ["Rh", "2h", 0.5, 0.5, 0.1611], ["Au", "1d", 0.5, 0.5, 0.5]], "relaxed_in": "r²SCAN", "starting_structure": "a calculated one from the Alexandria database"}, "values": {"mean_charges_e": {"Sc": 1.6, "Rh": -1.67, "Au": -1.46}, "mean_basin_volumes_Å3": {"Sc": 10.4, "Rh": 23.9, "Au": 26.1}}, "ground_state": {"method": "r²SCAN", "program": "our DFT code", "energy_above_hull_meV_per_atom": 20, "magnetic_order": "none"}, "run_times": {"this_property": ["Our DFT code, r²SCAN single point with Bader charges (6 atoms, 864 k-points): 16 s on 4 vCPUs (AMD EPYC)."]}}